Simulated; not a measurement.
{"formula": "MgZr3C", "space_group": "Cmcm", "property": "orbital make-up of the electronic states", "method": {"name": "r²SCAN, with Löwdin's projections of the states", "program": "our DFT code", "known_error": "In our tests on 61 crystals, our DFT code and VASP agreed within 0.05 eV on a centre and 1 point on a share nine times in ten, but another choice of orbitals often changes a share by 10 to 60% of itself, and typically moves a centre by 0.1 eV, or by 0.3 for an early metal's d and 0.7 for a metal's p."}, "notes": ["Our DFT code projects the states on free atoms' orbitals, made orthogonal by Löwdin's method, and our own script averages over energy, so counts and shares are approximate.", "A shell's centre is the mean energy of the middle 80% of its filled states, over all its element's atoms, and its marks are the means around their 10% and 90% points. Its count includes its share of the bonds, so a formally empty shell has one too.", "Energies are from the Fermi level, and states are counted down to −17 eV. A shell may have gaps between its marks, so its centre is a mean and needn't be a level. Weight in a distant band can pull a mark far out, and the centre too.", "Densities of states are of both spins, and are converged to about 5%, except beside narrow peaks and in dips. Those at the Fermi level are averaged over about 0.1 eV, so beside a steep edge they take in its tail.", "The rest of the states lies in shells that aren't named, such as most elements' outer s, or in no orbital, as between the atoms. Most metals' empty p shells aren't projected on, so their neighbours' counts and shares take in part of that weight."], "values": {"filled_shells": {"Zr 4d": {"electrons_per_atom": 3.1, "centre_eV": -1.63, "lower_mark_eV": -4.9, "upper_mark_eV": -0.3}, "C 2p": {"electrons_per_atom": 3.3, "centre_eV": -3.11, "lower_mark_eV": -4.3, "upper_mark_eV": -1.7}}, "states_at_the_fermi_level_per_eV_per_atom": 0.74, "mean_states_per_eV_per_atom_in_ranges_from_the_fermi_level": {"−1.5 to 0 eV": 0.94, "−0.3 to 0 eV": 0.84, "0 to 0.3 eV": 0.55, "0 to 1.5 eV": 0.59}, "shares_at_the_fermi_level_percent": {"Zr 4d": 85, "C 2p": 2, "the rest": 13}, "states_at_the_fermi_level_per_eV_per_atom_of_its_element": {"Zr 4d": 1.05, "C 2p": 0.079}}, "structure": {"cell": {"a": 3.367, "b": 12.393, "c": 9.31}, "sites": [["Mg", "4c", 0, 0.2553, 0.25], ["Zr", "4c", 0, 0.9685, 0.25], ["Zr", "8f", 0, 0.379, 0.5358], ["C", "4a", 0, 0, 0]], "relaxed_in": "r²SCAN", "starting_structure": "a calculated one from the Alexandria database"}, "ground_state": {"method": "r²SCAN", "program": "our DFT code", "energy_above_hull_meV_per_atom": 62, "magnetic_order": "none"}, "notes_on_the_results": {"notes": ["Within 1.5 eV of the Fermi level the density of states, per eV and atom and averaged over about 0.1 eV, is highest (1.32) at −1.00 eV. It stays above half of that from −1.38 to +0.08 eV. Within 1.5 eV of the Fermi level it is lowest (0.44) at +1.15 eV."]}, "run_times": {"this_property": ["Our DFT code, r²SCAN single point with density of states (10 atoms, 484 k-points, 2,800-point k-mesh for the density of states): 40 s on 16 vCPUs (Intel Xeon)."]}}